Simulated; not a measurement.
{"formula": "La2CoGaBi", "space_group": "P4/mmm", "property": "relaxed structure and formation energy", "method": {"name": "r²SCAN+rVV10", "program": "dft"}, "notes": ["A learned potential took the relaxation's first steps, and DFT finished it. No distortion of lower symmetry was looked for, except any that an order of spins or orbitals brings, so the crystal may be unstable against one.", "The values with spin–orbit coupling rest on a further run, with no atom moved. All the others leave it out.", "The hull is built from a list of measured and predicted phases of these elements, in the same method. Most of those were relaxed by a learned potential and then loosely by DFT, which in a few left the potential's cell as it was.", "In our tests the cohesive energies of 22 transition metals missed by 0.4 eV per atom on average, and a compound carries its elements' errors in proportion.", "Without spin–orbit coupling, which lowers free atoms of Tl, Pb, Bi and Po, the cohesive energy is too high.", "The states at the Fermi level are averaged over about 0.1 eV.", "Our list of phases has no other structure of this formula, so none was compared.", "r²SCAN puts the magnetic metals Cr, Fe and Co too low in energy beside many of their compounds, so one that has been made can seem unstable, most of all where that element is among its competing phases. In our tests, the formation energies of CoSb, Co₂P, Zr₂Co, HfCo₂, FeGe, FeSi and Cr₃Si lay about 0.1 to 0.2 eV per atom above measured ones, but those of Pt's alloys with Cr or Fe (CrPt₃, FePt, FePt₃ and Fe₃Pt) lay about as far below."], "values": {"formation_energy_eV_per_atom": -0.669, "energy_above_hull_meV_per_atom": 128, "cohesive_energy_eV_per_atom": 4.47, "band_gap_eV": 0.0, "states_at_fermi_level_per_eV_per_atom": 0.44, "unenhanced_sommerfeld_coefficient_mJ_per_K2_per_mol_of_atoms": 1.04, "density_g_per_cm3": 7.95, "volume_Å3_per_atom": 25.7, "magnetic_order": "none", "formation_energy_with_spin_orbit_eV_per_atom": -0.663, "band_gap_with_spin_orbit_eV": 0.0, "states_at_fermi_level_with_spin_orbit_per_eV_per_atom": 0.44, "dimensions_of_bonding": 3, "is_polar": false, "nearest_neighbours_Å": {"Co–Ga": 2.31, "La–Co": 2.64, "La–Bi": 3.5}, "neighbours": {"La": "2 Co at 2.64 Å (180° apart), 4 Ga at 3.50 Å, 4 Bi at 3.50 Å and 4 La at 3.73 Å", "Co": "2 Ga at 2.31 Å (180° apart) and 4 La at 2.64 Å", "Ga": "2 Co at 2.31 Å (180° apart)", "Bi": "8 La at 3.50 Å"}, "shortest_distances_of_other_pairs_Å": {"Ga–Bi": 3.73}, "lowest_mixture_of_other_formulas": [{"formula": "LaBi", "space_group": "Fm-3m", "share_of_atoms": 0.4, "formation_energy_eV_per_atom": -1.305, "structure_is_from": "the Materials Project"}, {"formula": "LaGa", "space_group": "Cmcm", "share_of_atoms": 0.4, "formation_energy_eV_per_atom": -0.687, "structure_is_from": "the Materials Project"}, {"formula": "Co", "share_of_atoms": 0.2}], "energy_above_that_mixture_meV_per_atom": 128}, "structure": {"cell": {"a": 5.279, "c": 4.612}, "sites": [["La", "2e", 0, 0.5, 0.5], ["Co", "1b", 0, 0, 0.5], ["Ga", "1a", 0, 0, 0], ["Bi", "1c", 0.5, 0.5, 0]], "relaxed_in": "r²SCAN+rVV10", "before_relaxation": {"source": "a calculated one from the Alexandria database", "space_group": "P4/mmm", "cell": {"a": 5.331, "c": 4.666}, "sites": [["La", "2e", 0, 0.5, 0.5], ["Co", "1b", 0, 0, 0.5], ["Ga", "1a", 0, 0, 0], ["Bi", "1c", 0.5, 0.5, 0]]}}, "notes_on_the_results": {"notes": ["The formation energy is relative to double hcp La, ferromagnetic fcc Co (lower in r²SCAN+rVV10 than its usual form), α-Ga and rhombohedral Bi.", "No lower state came from starting with parallel spins."], "on_the_method": {"known_error": "On compounds with a large volume per atom in our tests, it missed measured formation enthalpies by 0.06 eV per atom and volumes by 1.7% on average. Its competing phases and elements may have used any of our builds. Put on one zero, their energies agreed within 0.13 meV per atom in nine of ten, but about one magnetic run in fifty ended in another state."}}, "run_times": {"relaxation_and_ground_state": ["The learned potential PET-OMat, first guess at the structure, which DFT may not use (5 atoms): 11 s on 4 vCPUs (AMD EPYC).", "r²SCAN+rVV10 single point, 5 runs (5 atoms): from 6 s (250 k-points, light settings) to 13 s (686 k-points) on 4 vCPUs (AMD EPYC), summing to 44 s.", "r²SCAN+rVV10 relaxation (5 atoms, 288 k-points, 5 steps): 13 s on 4 vCPUs (AMD EPYC).", "r²SCAN+rVV10 single point with band energies (5 atoms, 360 k-points, bands at 165 k-points): 14 s on 4 vCPUs (AMD EPYC).", "r²SCAN+rVV10 single point with density of states (5 atoms, 128 k-points, 1,024-point k-mesh for the density of states): 10 s on 4 vCPUs (AMD EPYC).", "r²SCAN+rVV10+SOC single point with density of states (5 atoms, 128 k-points, 1,024-point k-mesh for the density of states): 19 s on 16 vCPUs (Intel Xeon).", "Together these used 11 vCPU-minutes."]}}